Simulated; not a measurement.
{"formula": "Sn3O4", "space_group": "P4_2/mbc", "property": "point defect", "of": {"defect": "interstitial H"}, "method": {"name": "HSE06 supercell at one k-point, with the atoms held where r²SCAN left them after a search in PBEsol, and corrected for its size", "program": "VASP 6.6.1, with our DFT code for the band gap and the permittivities, and pydefect 0.10.1 for the correction", "known_error": "Hydrogen's levels were 0.09 eV from measured ones on average in eight semiconductors."}, "notes": ["Charges from +1 to −1 were calculated, in a supercell of 56 atoms whose images lie 10.7 Å apart. There, at one mean-value k-point, away from Γ, VASP relaxed 13 defect structures with PBEsol, and then, with r²SCAN, the best at each charge that the defect held. A relaxation stops, often at its first step in the second functional, once it is predicted to gain under 4 meV more in the first or 8 meV in the second, and that gain is counted. One that runs out of steps may have up to 50 meV left. The size correction (after Kumagai and Oba) uses a static permittivity of 11.0 to 14.0 by axis.", "VASP then ran HSE06 on four of the defect's structures and on the perfect cell, with the atoms held. Those are the states that were stable in r²SCAN or might become so, and the hybrid hasn't tested any other charge. The valence-band top is the perfect cell's highest level, moved by r²SCAN's step from its k-point to the true top, and the gap of 2.4 eV is HSE06's by our DFT code. These values leave out spin–orbit coupling, which hardly changes the ground state's gap.", "Only its likeliest places were calculated, so a lower one may have been missed. Only the nearest neighbours are listed, so longer bonds may be left out.", "The remaining notes are on the crystal's structure and ground state.", "The gap in r²SCAN is typically 20 to 30% too narrow, by our tests."], "values": {"host_band_gap_eV": 2.36, "stable_charges": [1, -1], "transition_levels": [{"charges": "+1/-1", "above_valence_band_eV": 1.75, "below_conduction_band_eV": 0.61}]}, "structure": {"cell": {"a": 8.679, "c": 6.221}, "sites": [["Sn", "4d", 0, 0.5, 0.25], ["Sn", "8h", 0.1482, 0.1657, 0], ["O", "8g", 0.3314, 0.8314, 0.25], ["O", "8h", 0.1002, 0.6245, 0]], "relaxed_in": "r²SCAN", "starting_structure": "a guess, made by putting other elements into another crystal's structure, and relaxing or resizing it with learned potentials"}, "ground_state": {"method": "r²SCAN", "program": "our DFT code", "energy_above_hull_meV_per_atom": 38, "magnetic_order": "none"}, "notes_on_the_results": {"notes": ["As the Fermi level rises through the gap, the defect's charge goes from +1 to −1. (+1/−1) lies 1.75 eV above the valence-band top and 0.61 eV below the conduction-band bottom. It takes more than one electron at once (negative U), and there the charge 0 lies 0.46 eV higher.", "Counting from the valence-band top, the study from r²SCAN's energies, in the same gap, has (+1/−1) at 1.65 eV.", "At a charge of +1, it has 1 O at 0.98 Å. At a charge of −1, it has 2 Sn at 2.09 to 2.17 Å.", "The remaining notes are on the crystal's structure and ground state.", "The crystal's relaxation began in space group Pbam with 28 atoms in the primitive cell, and ended within 0.03 Å of the higher symmetry of space group P4_2/mbc."]}, "run_times": {"this_property": ["Our DFT code, r²SCAN single point (28 atoms, 24 k-points): 21 s on 4 vCPUs (Intel Xeon).", "Our DFT code, r²SCAN single point (28 atoms, 72 k-points): 9 s on 16 vCPUs (Intel Xeon).", "Our DFT code, HSE06 single point with band energies (28 atoms, 36 k-points, bands at 1 k-point): 83 s on 32 vCPUs (Intel Xeon).", "Our DFT code, r²SCAN single point with band energies (28 atoms, 54 k-points, bands at 4 k-points): 8 s on 16 vCPUs (Intel Xeon).", "Our DFT code, r²SCAN DFPT Γ-point phonons, permittivity and Born charges with their ground state (28 atoms, 45 k-points, further k-points of its own for the field's response): 3.1 min on 16 vCPUs (Intel Xeon).", "pydefect, finite-size charge corrections, 18 runs: 2 to 3 s each on 4 vCPUs, summing to 40 s.", "Its runs, timed or not, include those on the perfect crystal, and the semilocal search for the defect's structures."]}}